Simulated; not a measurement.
{"step": "cyclo[CH(SiI2)CHCHCHCH]* → (Cp)* + SiI2*", "abbreviations": {"Cp": "cyclopentadienyl, C5H5"}, "face": "hexagonal MoSi₂(10-11)", "about": "Part of a network of reactions for the thermal atomic layer deposition of MoSi2 on itself. The slab was cut from the crystal at rev-vdW-DF2's lattice (a = 4.612, c = 6.600 Å), and is 6.8 Å thick, with its lowest 45% of atoms held and Si outermost. In rev-vdW-DF2 it had the lowest surface energy, by only 0.7%, of 24 endings of 6 low-index faces that aren't polar, each in its smallest cell, at chemical potentials midway between those of the film's equilibria with its two neighbouring solids. In rev-vdW-DF2's tests of this slab with Cl, CO and an adatom, a finer k-mesh than the energies' moved an energy of adsorption by up to 0.02 eV (1.5%), a wider cell (where the site was the same) by 0.02 eV (1.3%), and more held layers by 0.03 eV (2.0%), where the percentages are of those energies' mean size. The solid MoSi2 of a cycle's reactions is the usual form, against which this one's static energy is +0.028 eV an atom in rev-vdW-DF2. The film is taken to be this form of the crystal, though it may grow in another, or be amorphous.", "method": "Plane-wave PAW DFT in our DFT code. rev-vdW-DF2 made the structures and vibrations, from starts that learned potentials proposed, and r²SCAN+rVV10, optB88-vdW and RPBE are single points on those structures. optB88-vdW is close kin to rev-vdW-DF2, so their agreement shows little, and RPBE has no dispersion, so it binds large fragments too weakly. A star marks what is adsorbed. Each fragment is alone in its cell on a clean face, where a film that grows is crowded and rough. Energies are electronic, with no zero-point energy unless they say so. The slab is Mo18Si42, with its lowest 27 atoms held, in a cell of 1.07 nm² by 25 Å, with a dipole correction. Its k-mesh is 2×2 shifted for structures and 3×3 for energies, which are extrapolated from a Gaussian smearing of 0.2 eV. Each energy had a search for lower electronic states. rev-vdW-DF2's also tested for a magnet, and the other methods have spin only where it found one. Wavenumbers are with the slab held still, so by the reduced mass the stretch of a bond to one of its atoms is too low, by up to about half where that atom is much the lighter. Reactants and products are each at their lowest found, and apart, from runs that aren't among those timed here. Atoms count as bonded within 1.22 times the sum of their covalent radii plus 0.1 Å, and hollows of different stacking aren't told apart.", "search": "The learned potential PET-MAD began 18 scans and 40 guesses with the bonds half made, and refined the lowest, which it also tried at 24 other places. Another learned potential climbed from 32 copies of the lowest tops. DFT tried 2 of the lowest paths, and a lower one may exist. Moves between sites and conformers are taken to be faster than the step. One calculator jumped between all these structures, which is the likely cause of any warning on its trajectory's energy.", "known_errors": ["Against 15 barriers of small molecules on Ru, Rh, Ir and NiAl, derived from measurements (three are those of functionals that match molecular beams, one of them RPBE), the mean absolute error was 0.41 eV (46% of the mean size) in rev-vdW-DF2, 0.50 (55%) in r²SCAN+rVV10, 0.35 (39%) in optB88-vdW and 0.16 (18%) in RPBE. On average rev-vdW-DF2 put the 7 from the gas 0.56 eV (77%) too low, the 5 splittings on the surface 0.29 eV (31%) too low and the 3 recombinations 0.28 eV (22%) too high. In rev-vdW-DF2, 29 differences between them of over 0.2 eV (0.87 on average) were 58% off, and 86% had the right sign. So rev-vdW-DF2 missed our pass mark (0.2 eV and 25%, with differences under 50% off and 85% right in sign). RPBE met it. Trends between faces are barely tested. No measured case had a halogen, a precursor or a large ligand, or was on Mo or a silicide.", "A random 162 steps were searched again on PET-MAD alone, about three times as hard and from another seed. In rev-vdW-DF2 its top was over 0.1 eV lower (about 14% of a typical barrier) in 24, and that much higher in 11. Only 10 of the lower ones were converged saddles that lead to the products, and those were at most 0.5 eV lower.", "As a test of the program alone, VASP made r²SCAN+rVV10 single points on the same structures for 1099 steps of smaller fragments without spin. Its barriers differed from our DFT code's by a mean 0.004 eV (0.6% of their mean size), and by at most 0.03."], "outcome": "The top is a saddle that was converged on DFT's forces, with a negative curvature along its mode. DFT relaxations from its two sides gave the structures before and after it. Those could stop at 0.05 eV/Å, so either may be a shelf and no true minimum.", "top_above_the_reactants_eV": {"rev-vdW-DF2": 0.84, "r²SCAN+rVV10": 1.0, "optB88-vdW": 0.82, "RPBE": 0.78, "range": "0.22 eV, 26% of their mean size (0.18 eV without RPBE)"}, "reaction_energy_eV": {"rev-vdW-DF2": -0.02, "r²SCAN+rVV10": 0.07, "optB88-vdW": -0.04, "RPBE": -0.4, "range": "0.47 eV, 355% of their mean size (0.11 eV without RPBE)", "signs": "differ"}, "rates": {"about": "By transition-state theory, at kT/h over the highest in free energy of the top and the two sides, with no tunnelling, diffusion or count of equivalent paths. Where two fragments meet, a constant is per site, and is to be multiplied by both coverages. The adsorbate's atoms vibrate harmonically on a rigid slab, with imaginary modes and those under 50 cm⁻¹ raised to that, which understates the entropy of what is loosely bound.", "°C": [200, 300, 400], "forward": {"rev-vdW-DF2_zero_point_change_to_the_top_eV": -0.05, "rev-vdW-DF2_prefactor_over_the_top_at_300_°C_per_s": "4.4e+13", "log10_rate_constant_per_s": {"rev-vdW-DF2": [5.2, 6.7, 7.8], "r²SCAN+rVV10": [3.5, 5.3, 6.6], "optB88-vdW": [5.4, 6.9, 8.0], "RPBE": [5.9, 7.3, 8.3], "range": [2.4, 2.0, 1.7], "range_without_RPBE": [1.9, 1.6, 1.4]}}, "backward": {"rev-vdW-DF2_zero_point_change_to_the_top_eV": -0.03, "rev-vdW-DF2_prefactor_over_the_top_at_300_°C_per_s": "2.2e+12", "log10_rate_constant_per_s": {"rev-vdW-DF2": [3.4, 5.0, 6.1], "r²SCAN+rVV10": [2.7, 4.4, 5.6], "optB88-vdW": [3.5, 5.0, 6.1], "RPBE": [0.1, 2.3, 3.8], "range": [3.4, 2.7, 2.3], "range_without_RPBE": [0.8, 0.6, 0.5]}}}, "in_rev-vdW-DF2": {"apart": {"cyclo[CH(SiI2)CHCHCHCH]*": "Si to 1 Mo and 2 Si; C to 1 Si (×2)", "(Cp)*": "C to 1 Si (×2)", "SiI2*": "I to 1 Si; Si to 1 Mo and 1 Si"}, "along_the_path": {"before": {"eV_against_the_top_on_the_structures_mesh": -0.83, "parting_Si2–C4_Å": 1.93, "bonded": "Si to 1 Mo and 2 Si; C to 1 Si (×2)"}, "top": {"eV_against_the_top_on_the_structures_mesh": 0.0, "parting_Si2–C4_Å": 2.45, "bonded": "Si to 1 Mo and 2 Si; C to 1 Si"}, "after": {"eV_against_the_top_on_the_structures_mesh": -0.53, "parting_Si2–C4_Å": 3.78, "bonded": "Si to 1 Mo and 1 Si; C to 1 Si"}}, "at_the_top": {"bonds_to_the_slab_Å": {"Si2–Si(s)": [2.5, 2.86], "Si2–Mo(s)": [2.57], "C12–Si(s)": [2.0]}, "own_bonds_Å": {"I1–Si2": 2.56, "Si2–I3": 2.6, "C4–C6": 1.41, "C6–C8": 1.42, "C8–C10": 1.39, "C4–C12": 1.48, "C10–C12": 1.48}, "bader_charge_e": -0.74, "bader_charges_e": {"I1": -0.41, "Si2": 0.68, "I3": -0.41, "C4": -0.16, "C6": -0.07, "C8": -0.03, "C10": -0.14, "C12": -0.5}, "work_function_eV": {"clean": 5.07, "with_it": 4.77}, "d_band_centre_of_the_bonded_atoms_when_clean_eV": -0.1, "largest_move_of_a_slab_atom_Å": 0.82, "wavenumbers_cm-1": "196i 25 40 49 57 75 94 99 127 145 153 234 281 295 324 547 620 688 733 774 805 837 885 894 939 965 1035 1049 1066 1211 1244 1339 1370 1431 2973 3047 3096 3115 3144", "structure_Å": "I1 0.00 0.00 2.52; Si2 -0.52 2.21 1.33; I3 -2.08 3.45 3.01; C4 1.25 3.44 2.50; H5 0.68 3.11 3.37; C6 2.53 2.94 2.20; H7 2.92 1.96 2.50; C8 3.31 3.98 1.62; H9 4.36 3.88 1.36; C10 2.54 5.13 1.50; H11 2.90 6.15 1.28; C12 1.18 4.83 2.00; H13 0.66 5.58 2.60; Mo(s) -0.09 2.78 -1.14; Si(s) -2.50 1.33 0.09; Si(s) 0.23 4.76 0.25"}}, "doubts": ["Some of these results are doubtful; see the notes after them."], "notes_on_the_results": {"doubts": ["cyclo[CH(SiI2)CHCHCHCH]* moves an atom of the slab by 0.85 Å, so it doesn't simply lie on the face as that was cut.", "SiI2* moves an atom of the slab by 0.87 Å, so it doesn't simply lie on the face as that was cut.", "The top moves an atom of the slab by 0.82 Å, so it doesn't simply lie on the face as that was cut."]}, "run_times": ["a search for a fragment's poses with the learned potential PET-MAD (73 atoms): 889 s on 16 vCPUs (Intel Xeon).", "a search for a step's saddles with the learned potential PET-MAD (73 atoms): 1,188 s on 16 vCPUs (Intel Xeon).", "rev-vdW-DF2 search for a saddle and its ends in our DFT code, with the learned potential PET-MAD choosing the steps, 2 runs (73 atoms): 358 to 981 s each on 16 vCPUs (AMD EPYC, Intel Xeon).", "rev-vdW-DF2 relaxation of a slab in our DFT code (60 atoms): 35 s on 16 vCPUs (Intel Xeon).", "rev-vdW-DF2 single point on a slab in our DFT code, with a search for lower electronic states, 3 runs (60 to 73 atoms): 21 to 430 s each on 16 vCPUs (AMD EPYC, Intel Xeon).", "r²SCAN+rVV10 single point on a slab in our DFT code, with a search for lower electronic states, 2 runs (60 to 73 atoms): 94 to 142 s each on 16 vCPUs (AMD EPYC, Intel Xeon).", "optB88-vdW single point on a slab in our DFT code, with a search for lower electronic states, 2 runs (60 to 73 atoms): 38 to 76 s each on 16 vCPUs (Intel Xeon).", "RPBE single point on a slab in our DFT code, with a search for lower electronic states, 2 runs (60 to 73 atoms): 33 to 47 s each on 16 vCPUs (AMD EPYC, Intel Xeon).", "searches for saddles and their ends with a learned potential, and not DFT (73 atoms): 24 s on one shared H100.", "rev-vdW-DF2 force constants of an adsorbate by finite differences in our DFT code, 3 runs (73 atoms): 328 to 760 s each on 16 vCPUs (AMD EPYC, Intel Xeon)."]}